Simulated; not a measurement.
{"formula": "MnN", "space_group": "Fm-3m", "property": "dilute substitutional solute", "of": {"solute": "Pt"}, "method": {"name": "r²SCAN supercell, relaxed in a fixed cell and corrected for its strain", "program": "dft", "known_error": "In pure non-magnetic metals, plain r²SCAN missed 22 measured heats of solution by 0.13 eV on average and up to 0.5, 32 changes of volume by 0.6 Å³ and up to 3.8, with transition metals' the worst, and 18 bindings with a vacancy by 0.07 eV and up to 0.2, and all three heats at saturation were 0.3 to 0.7 eV too high; no compound was checked; no magnet was checked in this functional."}, "notes": ["One atom of Pt took the place of one of Mn or N in an antiferromagnetic supercell of 72 atoms that repeats every 9.3 Å, and the atoms were relaxed in the fixed cell. Each of two unlike sites was calculated.", "The remaining notes are on the crystal's structure and ground state.", "r²SCAN can give a metal moments that are too large, or that the real one lacks, and can choose the wrong order.", "r²SCAN's large moments on Mn made several metals' volumes over 5% too large in our tests."], "caution": "The crystal's structure or ground state is in some doubt; see the notes after the results.", "values": {"replaces": "Mn", "heat_of_solution_from_its_element_eV": 3.44, "chemical_potential_of_the_replaced_atom_for_that_heat_from_its_element_eV": -0.57, "heat_of_solution_at_saturation_eV": 4.42, "change_of_volume_Å3_per_solute_atom": 6.5, "solute_moment_μB": 0.2}, "structure": {"cell": {"a": 4.188}, "sites": [["Mn", "4a", 0, 0, 0], ["N", "4b", 0.5, 0.5, 0.5]], "relaxed_in": "r²SCAN", "starting_structure": "a calculated one from the Materials Project"}, "ground_state": {"method": "r²SCAN", "program": "dft", "energy_above_hull_meV_per_atom": 0, "magnetic_order": "antiferromagnetic"}, "notes_on_the_results": {"notes": ["Its heat of solution on Mn is 3.44 eV, counted from fcc Pt (space group Fm-3m). By these energies the host can't form from its gas at 1000 K and 1 bar, so that is in the growth that needs the least of it, with a chemical potential, counted from the element at 0 K, of −0.57 eV for Mn, in equilibrium with solid Mn₃N₂ from the Materials Project. The heat would be 3.65 eV on N. At saturation the heat on Mn is 4.42 eV, with chemical potentials, counted from the elements at 0 K, of −0.98 eV for Pt and −0.57 eV for Mn, in equilibrium with solid Mn₃N₂ from the Materials Project and solid Mn₃PtN from the Materials Project. The higher the heat at saturation, the less dissolves.", "With the Pt on Mn, relaxing moves the nearest atoms: 6 N by 0.03 Å outwards. The Pt stays on the site, and as nearest neighbours has 6 N at 2.12 Å. By the cell's stress and the host's bulk modulus, each atom of Pt would swell the crystal by 6.5 Å³, or 71% of a mean atom's volume. For the fixed cell's strain, 0.03 eV has been taken off its energy there. For a large misfit, larger cells changed the heats by up to 0.2 eV in our three tests, and may change them by more. The Pt has a moment of 0.25 μB. A real solute's may fluctuate or be screened, which this calculation can't show, and its size and heat depend on it. The cell has a net moment of 2.89 μB, against the solute's.", "On N the Pt would change the volume by +15.2 Å³, has next to no moment, and has 6 Mn at 2.34 Å.", "No site between the atoms was calculated. Each cell was relaxed again after the Pt had been pushed 0.3 Å off its place, so that no symmetry could hold it. That gained no more than 0.02 eV. A lower form may still have been missed. Zero-point motion and the entropy of vibrations are left out.", "The remaining notes are on the crystal's structure and ground state.", "In its magnetic order, a distortion strains the crystal by up to 1.0%, which is averaged out in the structure that is given."]}, "run_times": {"this_property": ["Choice of a supercell: 3 s on 16 vCPUs (AMD EPYC).", "r²SCAN single point (4 atoms, 4,320 k-points, spin-polarised): 32 s on 16 vCPUs (AMD EPYC).", "r²SCAN single point, 2 runs (4 atoms, 4,320 k-points, spin-polarised): 4 s each on one H100 GPU.", "r²SCAN single point, 6 runs (72 atoms, spin-polarised): from 44 s (3×3×3 k-mesh) to 5.8 min (240 k-points) on 16 vCPUs (AMD EPYC), summing to 15 min.", "r²SCAN relaxation in a fixed cell, 6 runs (72 atoms, 3×3×3 k-mesh, spin-polarised): from 57 s (4 steps) to 2.8 min (6 steps) on 16 vCPUs (AMD EPYC), summing to 10 min.", "Together these used 6.9 vCPU-hours and 8 s of an H100.", "Its runs, timed or not, include those on the perfect crystal, but not any shared ones behind its elements' energies and its competing phases."]}}